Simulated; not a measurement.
{"formula": "Y5HfZn6", "space_group": "Immm", "property": "electric field gradients and quadrupole couplings", "method": {"name": "r²SCAN", "program": "dft", "known_error": "In our tests on 74 crystals, none a known magnet or with a U, 83 quadrupole couplings lay typically 10% from the measured ones, but small ones can be far off, and in four salts with nearly degenerate d orbitals Fe's Mössbauer splittings were mostly 1.6 to 3 times too large."}, "notes": ["The gradients are for atoms at rest. Vzz is the tensor's principal value of largest size. A coupling is the size of eQVzz/h, for the isotope's tabulated quadrupole moment Q (Stone, IAEA, INDC(NDS)-0833, 2021). A site's number counts its element's sites in the structure's order.", "Spin–orbit coupling is left out, which can move the gradients at and beside Hf. In our tests it moved some heavy elements' by next to nothing, and Bi's in Bi₂Se₃ by over half.", "The gradients are those of the magnetic state, whose order, uneven filling of the orbitals or slight distortion can give a site a gradient or an asymmetry that the structure's symmetry forbids. Where it makes a site's atoms differ, the largest is given. An NQR line leaves out the hyperfine field of that order, which would split it."], "caution": "Some of these results are doubtful; see the notes after them.", "values": {"sites": {"Y1": {"Vzz_1e21_V_per_m2": -5.7, "asymmetry": 0.52}, "Y2": {"Vzz_1e21_V_per_m2": 2.39, "asymmetry": 0.19}, "Y3": {"Vzz_1e21_V_per_m2": -0.76, "asymmetry": 0.34}, "Hf": {"Vzz_1e21_V_per_m2": -7.03, "asymmetry": 0.59, "isotope": "177Hf", "quadrupole_coupling_size_MHz": 573, "highest_NQR_line_MHz": 118}, "Zn1": {"Vzz_1e21_V_per_m2": 1.37, "asymmetry": 0.01, "Vzz_axis": "along c", "isotope": "67Zn", "quadrupole_coupling_size_MHz": 4.03, "highest_NQR_line_MHz": 1.21}, "Zn2": {"Vzz_1e21_V_per_m2": -1.14, "asymmetry": 0.78, "Vzz_axis": "along its bonds to Hf and Y", "isotope": "67Zn", "quadrupole_coupling_size_MHz": 3.37, "highest_NQR_line_MHz": 0.923}}}, "structure": {"cell": {"a": 4.969, "b": 6.981, "c": 14.958}, "sites": [["Y", "2a", 0, 0, 0], ["Y", "4i", 0, 0, 0.3244], ["Y", "4j", 0.5, 0, 0.162], ["Hf", "2d", 0.5, 0, 0.5], ["Zn", "4h", 0, 0.2164, 0.5], ["Zn", "8l", 0, 0.2693, 0.158]], "relaxed_in": "r²SCAN", "starting_structure": "a calculated one from the Alexandria database"}, "ground_state": {"method": "r²SCAN", "program": "dft", "energy_above_hull_meV_per_atom": 39, "magnetic_order": "ferromagnetic", "kind_of_order_is_decided_in_this_method": false}, "notes_on_the_results": {"notes": ["At Y1, Y2, Y3 and Hf, a coarser mesh of k-points may change the gradient by up to a quarter, or by 0.04 × 10²¹ V/m² where it is small.", "The remaining notes are on the crystal's structure and ground state.", "The magnetic order is undecided, since no order with opposed spins was tried. DFT often gives a metal weak moments that the real one lacks, so this one's may not be real.", "The moments vanish in a run with spin–orbit coupling, so the magnetic order that is given may exist only without it."]}, "run_times": {"this_property": ["r²SCAN single point with electric field gradients, 2 runs (12 atoms, spin-polarised): 44 s (360 k-points) and 99 s (960 k-points) on 16 vCPUs (AMD EPYC)."]}}